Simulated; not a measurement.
{"formula": "KLiTiO3", "space_group": "Cmcm", "property": "elastic stiffness", "method": {"name": "r²SCAN, from the stresses under strains of about 1% with the atoms relaxed, at 0 K", "program": "dft", "known_error": "In our tests of r²SCAN on semiconductors and insulators without moments, the bulk modulus was typically 6% from the measured one (167 crystals), and the shear modulus 4%, mostly too high (57)."}, "notes": ["The constants are the independent ones, in Voigt's notation, with x along a and y in the plane of a and b.", "The remaining notes are on the crystal's structure and ground state.", "In a wide-gap oxide of Ti, V, Nb, Ta, Mo or W, the gap in r²SCAN is typically 0 to 15% below the measured edge of absorption, by our tests."], "caution": "Some of these results are doubtful; see the notes after them.", "structure": {"cell": {"a": 5.492, "b": 10.126, "c": 5.398}, "sites": [["K", "4c", 0, 0.2296, 0.25], ["Li", "4c", 0, 0.9298, 0.25], ["Ti", "4c", 0, 0.5576, 0.25], ["O", "4c", 0, 0.7308, 0.25], ["O", "8e", 0.2675, 0, 0]], "relaxed_in": "r²SCAN", "starting_structure": "a calculated one, made by putting other elements into a structure from the Materials Project or the Crystallography Open Database and relaxing it with the learned potential PET-OMat"}, "values": {"bulk_modulus_GPa": null, "shear_modulus_GPa": null, "young_modulus_GPa": null, "poisson_ratio": null, "elastically_stable": null, "elastic_constants_GPa": {"C11": 182, "C12": 29.1, "C13": 10.8, "C22": 116, "C23": 39.2, "C33": 266, "C44": 28.1, "C55": 0.1, "C66": 27.8}, "density_g_per_cm3": 3.14}, "ground_state": {"method": "r²SCAN", "program": "dft", "energy_above_hull_meV_per_atom": 2, "magnetic_order": "none"}, "notes_on_the_results": {"notes": ["Hill's mean would give a bulk modulus of 77.1 GPa and a shear modulus of 22.0 GPa. Those may be far off, and don't count as results, since the strain ε₅ costs too little to tell whether the crystal is mechanically stable."]}, "run_times": {"this_property": ["r²SCAN relaxation in a fixed cell for the elastic constants, 7 runs (12 atoms, 128 k-points): from 17 s to 62 s (both of those: 5 steps) on 4 vCPUs, summing to 3.8 min."]}}